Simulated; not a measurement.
{"formula": "Sb2O3", "space_group": "Pccn", "property": "point defect", "of": {"defect": "O vacancy", "site": ["O", "4c", 0.25, 0.25, 0.0247]}, "method": {"name": "DD-RSH-CAM supercell at one k-point, with the atoms held where r²SCAN left them after a search in PBEsol, and corrected for its size", "program": "VASP 6.6.1, with our DFT code for the band gap and the permittivities, and pydefect 0.10.1 for the correction", "known_error": "Seven anion vacancies' levels were 0.2 eV from measured ones on average."}, "notes": ["VASP then ran DD-RSH-CAM on four of the defect's structures and on the perfect cell, with the atoms held. Those are the states that were stable in r²SCAN or might become so, and the hybrid hasn't tested any other charge. The valence-band top is the perfect cell's highest level, moved by r²SCAN's step from its k-point to the true top, and the gap of 3.9 eV is DD-RSH-CAM's by our DFT code. These values leave out spin–orbit coupling, which hardly changes the ground state's gap. DD-RSH-CAM's share of exact exchange falls from 100% at short range to 21% at long range, which is the inverse of the crystal's electronic permittivity, and is half way between at 0.4 Å.", "In our tests on nine oxides of Zn, Cd or main-group metals, DD-RSH-CAM's gap was always wider than the measured one, by 0.7 eV on average. So this gap may be too wide, and levels may lie nearer one edge or both than is given.", "The remaining notes are on the crystal's structure and ground state.", "The gap in r²SCAN is typically 20 to 30% too narrow, by our tests."], "caution": "Some of these results are doubtful; see the notes after them.", "structure": {"cell": {"a": 5.029, "b": 12.519, "c": 5.438}, "sites": [["Sb", "8e", 0.0465, 0.1274, 0.1786], ["O", "4c", 0.25, 0.25, 0.0247], ["O", "8e", 0.152, 0.0592, 0.8567]], "relaxed_in": "r²SCAN", "starting_structure": "a measured one from the Crystallography Open Database"}, "values": {"host_band_gap_eV": 3.85, "stable_charges": [2, 0], "further_charges_may_be_stable": true, "transition_levels": [{"charges": "+2/0", "above_valence_band_eV": 2.5, "below_conduction_band_eV": 1.35}]}, "ground_state": {"method": "r²SCAN", "program": "our DFT code", "energy_above_hull_meV_per_atom": 0, "magnetic_order": "none"}, "notes_on_the_results": {"notes": ["Charges from +2 to 0 were calculated, in a supercell of 80 atoms whose images lie 10.9 Å apart. There, at one mean-value k-point, away from Γ, VASP relaxed eight defect structures with PBEsol, and then, with r²SCAN, the best at each charge that the defect held. A relaxation stops, often at its first step in the second functional, once it is predicted to gain under 4 meV more in the first or 8 meV in the second, and that gain is counted. One that runs out of steps may have up to 50 meV left. The size correction (after Kumagai and Oba) uses a static permittivity taken as 13 to over 200 by axis. In our DFT code's perturbation theory with r²SCAN a polar vibration is too near zero in frequency to fix the permittivity, and that vibration is taken as real and very soft. Of two sites it is on the one that is lowest at a charge of +2, by 0.03 eV in PBEsol. Its other charges were started only there, and on another site its levels may differ.", "As the Fermi level rises through the gap, the defect's charge goes from +2 to 0. (+2/0) lies 2.50 eV above the valence-band top and 1.35 eV below the conduction-band bottom. It takes more than one electron at once (negative U), and there the charge +1 lies 0.64 eV higher. No negative state was found to be stable in the gap.", "Counting from the valence-band top, the study from r²SCAN's energies, in HSE06's gap of 3.2 eV, has (+2/0) at 2.03 eV. That puts (+2/0) 1.16 eV below HSE06's conduction-band bottom.", "At a charge of +2, its 2 nearest Sb (at first 2.03 Å away) move about 0.5 Å outwards. At a charge of 0, its 2 nearest Sb (at first 2.03 Å away) move about 0.3 Å inwards.", "At a charge of +2, DD-RSH-CAM leaves a force of 1.2 eV/Å, net of any in the perfect cell, on an atom, so that state might gain up to some tenths of an eV by relaxing.", "No run was made at a negative charge, since the search stops where PBEsol shows no level of the defect's own for more electrons, so such a state isn't ruled out.", "Another form of this crystal is 2 meV per atom lower, so this one may be unstable to a distortion that this supercell can't hold."]}, "run_times": {"this_property": ["Our DFT code, r²SCAN DFPT permittivity and Born charges with their ground state (20 atoms, 48 k-points, further k-points of its own for the field's response): 29 s on 16 vCPUs (AMD EPYC).", "Our DFT code, RPA@r²SCAN dielectric matrix at one q-point with its ground state (20 atoms, 4 k-points, 1,428 empty bands, 150 eV screening cutoff): 82 s on 16 vCPUs (AMD EPYC).", "Our DFT code, DD-RSH-CAM single point (20 atoms, 36 k-points): 1.9 min on 16 vCPUs (AMD EPYC).", "Our DFT code, r²SCAN single point, 2 runs (20 atoms): 15 s (36 k-points) and 28 s (120 k-points) on 4 vCPUs (AMD EPYC).", "Our DFT code, HSE06 single point (20 atoms, 36 k-points): 77 s on 16 vCPUs (AMD EPYC).", "Our DFT code, r²SCAN single point with band energies (20 atoms, 64 k-points, bands at 4 k-points): 23 s on 4 vCPUs (AMD EPYC).", "Our DFT code, r²SCAN DFPT Γ-point phonons, permittivity and Born charges with their ground state (20 atoms, 48 k-points, further k-points of its own for the field's response): 67 s on 16 vCPUs (AMD EPYC).", "Our DFT code, r²SCAN DFPT Γ-point phonons with their ground state (20 atoms, 160 k-points): 1.9 min on 16 vCPUs (AMD EPYC).", "pydefect, finite-size charge corrections, 15 runs: 3 to 9 s each on 4 vCPUs, summing to 69 s.", "Its runs, timed or not, include those on the perfect crystal, and the semilocal search for the defect's structures."]}}